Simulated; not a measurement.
{"formula": "MoNiPd4", "space_group": "P2/m", "property": "Bader charges", "method": {"name": "r²SCAN, with Bader's analysis of the density", "program": "our DFT code", "known_error": "In our tests on over 100 crystals, our DFT code's and VASP's mean charges of an element differed by 0.01 e in the median, and by about 0.3 e at most, in perchlorates, where our DFT code's match a calculation with all the electrons."}, "notes": ["A Bader charge is not an oxidation state: in a salt it's usually smaller, and in an alloy it also counts how the atoms share the space.", "Our own script averages the atoms' charges, and gives any maximum of the density on a bond between two like atoms of a non-metal or metalloid to those atoms.", "Electrons between the atoms, as in an electride, count as an atom's unless the density has a maximum there."], "values": {"mean_charges_e": {"Mo": 0.81, "Ni": 0.0, "Pd": -0.2}, "mean_basin_volumes_Å3": {"Mo": 13.7, "Ni": 11.6, "Pd": 15.0}}, "structure": {"cell": {"a": 4.714, "b": 2.73, "c": 6.639, "beta": 90.33}, "sites": [["Mo", "1a", 0, 0, 0], ["Ni", "1e", 0.5, 0.5, 0], ["Pd", "2m", 0.3287, 0, 0.3159], ["Pd", "2n", 0.1723, 0.5, 0.6732]], "relaxed_in": "r²SCAN", "starting_structure": "a calculated one from the Alexandria database"}, "ground_state": {"method": "r²SCAN", "program": "our DFT code", "energy_above_hull_meV_per_atom": 72, "magnetic_order": "none"}, "run_times": {"this_property": ["Our DFT code, r²SCAN single point with Bader charges (6 atoms, 972 k-points): 23 s on 4 vCPUs (AMD EPYC)."]}}